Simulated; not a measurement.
{"formula": "Ca5MnS6", "space_group": "C2/m", "property": "magnetic ordering temperature, exchange couplings and magnons", "method": {"name": "r²SCAN fit to collinear orders' energies, with a classical Monte Carlo", "program": "The DFT code and UppASD 6.0.2", "known_error": "On insulators in our tests, it came within a quarter of the measured ordering temperature for 8 of 17, and was mostly too high."}, "notes": ["The couplings are from the energies of collinear orders, with the relaxed crystal held. 10 runs were made, in cells of up to 24 atoms. The k-meshes have 18 to 24 points.", "They are fitted to E = −Σ J e·e over pairs of unit vectors, so a positive J favours parallel spins. There are 5 couplings, out to 8.9 Å, which take in those of longer bonds. They have as many terms as there are energies, so nothing tests the fit.", "The Curie–Weiss temperature is much rougher than an ordering temperature, and can have the wrong sign where couplings compete.", "A coupling's neighbours are the number of such pairs that an atom of its first site has, on average.", "With the same couplings, quantum spins S would have mean-field and Curie–Weiss temperatures (S + 1)/S times as large as these classical ones.", "For Cr, Mn, Fe and Ni, r²SCAN's couplings are about 1.2 to 2.2 times too strong (judging by Alaei et al., arXiv:2504.15764). Classical spins order too low, which partly hides that in the temperature.", "The remaining notes are on the crystal's structure and ground state.", "r²SCAN can choose the wrong magnetic order, or give one to a crystal that really has none."], "caution": "Some of these results are doubtful; see the notes after them.", "values": {"neel_temperature_K": 4.5, "mean_field_temperature_K": 6.0, "curie_weiss_temperature_K": -6.0, "model_keeps_the_order": true, "magnon_bandwidth_meV": 0.64, "mean_spins_with_what_they_induce_μB": {"Mn": 5.0}, "chief_couplings": [{"pair": "Mn–Mn", "distance_Å": 6.88, "neighbours": 2, "spins": "opposed", "J_meV": -0.07}, {"pair": "Mn–Mn", "distance_Å": 6.88, "neighbours": 2, "spins": "parallel", "J_meV": 0.03}, {"pair": "Mn–Mn", "distance_Å": 6.88, "neighbours": 4, "spins": "parallel", "J_meV": -0.02}, {"pair": "Mn–Mn", "distance_Å": 7.94, "neighbours": 2, "spins": "opposed", "J_meV": -0.31}, {"pair": "Mn–Mn", "distance_Å": 8.88, "neighbours": 4, "spins": "opposed", "J_meV": -0.2}]}, "structure": {"cell": {"a": 6.878, "b": 11.918, "c": 6.876, "beta": 109.46}, "sites": [["Ca", "2a", 0, 0, 0], ["Ca", "4g", 0, 0.333, 0], ["Ca", "4h", 0, 0.1665, 0.5], ["Mn", "2d", 0, 0.5, 0.5], ["S", "4i", 0.2593, 0, 0.7417], ["S", "8j", 0.2425, 0.3387, 0.7438]], "relaxed_in": "r²SCAN", "starting_structure": "a calculated one from the Alexandria database"}, "ground_state": {"method": "r²SCAN", "program": "dft", "energy_above_hull_meV_per_atom": 38, "magnetic_order": "antiferromagnetic"}, "notes_on_the_results": {"notes": ["All of one atom's couplings add up to: Mn +1.54 meV. In such a sum each counts as positive where it favours this order. In the model, parallel spins lie 1.6 meV per spin above this order, with the structure held.", "In the model this order is stable against every small turn, so no spiral, canting or other order lies lower.", "The order's stiffness depends on distant couplings, which stand in for all longer ones, so the Monte Carlo's figure is rough.", "The magnons are from linear spin-wave theory without anisotropy, and long waves travel at 0.65 km/s in the fastest direction and 0.21 in the slowest. But the long waves depend too much on distant couplings for that to be given as a value.", "The remaining notes are on the crystal's structure and ground state.", "Without a U, the gap in r²SCAN of a compound with moments on an open d shell can be several times too narrow."]}, "run_times": {"this_property": ["r²SCAN single point, 8 runs (24 atoms, spin-polarised): from 10 s to 13 s (both of those: 24 k-points) on 16 vCPUs (AMD EPYC), summing to 86 s.", "r²SCAN single point, 2 runs (24 atoms, 18 k-points, spin-polarised): 22 to 23 s each on 4 vCPUs (AMD EPYC).", "UppASD, classical Heisenberg Monte Carlo temperature scan with the model's ground state and spin waves (2 spins and 14 couplings per cell, supercells of some thousands of spins): 34 s on 16 vCPUs (AMD EPYC).", "Together these used 35 vCPU-minutes."]}}